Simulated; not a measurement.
{"formula": "BiMnF5", "space_group": "C2/c", "property": "magnetic ordering temperature, exchange couplings and magnons", "method": {"name": "r²SCAN+U (U = 1.7 eV on Mn) fit to collinear orders' energies, with a classical Monte Carlo", "program": "The DFT code and UppASD 6.0.2", "known_error": "On oxides and fluorides with a U it was mostly too low, and came within a quarter of the measured ordering temperature for 7 of 9 in our first test but only 1 of 11 in a second, where it gave 0.1 to 2 times the measured one, and it was far too high for a ferromagnetic iodide."}, "notes": ["These values belong to the calculated collinear order, which may well not be the real one, and another order would have others.", "The couplings are from the energies of collinear orders, with the relaxed crystal held. 16 runs were made, in cells of up to 28 atoms. The k-meshes have 30 to 75 points.", "The model leaves out anisotropy, which can hold a collinear order against a small gain.", "The Curie–Weiss temperature is much rougher than an ordering temperature, and can have the wrong sign where couplings compete.", "A coupling's neighbours are the number of such pairs that an atom of its first site has, on average.", "With the same couplings, quantum spins S would have mean-field and Curie–Weiss temperatures (S + 1)/S times as large as these classical ones.", "With a U the couplings and magnons may still be too strong. Classical spins order too low, which can hide that in the temperature.", "The values leave out spin–orbit coupling.", "The remaining notes are on the crystal's structure and ground state.", "In our tests on five chlorides and bromides, the gap in r²SCAN with a U was up to 1.5 eV too narrow. We have tested no fluoride, whose gap may be several eV too narrow.", "With spin–orbit coupling a gap in r²SCAN+U is usually too narrow, so it needn't be nearer the real one than the gap without.", "r²SCAN+U can choose the wrong magnetic order, or give one to a crystal that really has none."], "caution": "Some of these results are doubtful; see the notes after them.", "structure": {"cell": {"a": 6.92, "b": 6.984, "c": 7.633, "beta": 95.46}, "sites": [["Bi", "4e", 0, 0.4838, 0.25], ["Mn", "4a", 0, 0, 0], ["F", "4e", 0, 0.8678, 0.25], ["F", "8f", 0.1353, 0.2293, 0.1472], ["F", "8f", 0.1931, 0.4282, 0.505]], "relaxed_in": "r²SCAN+U (U = 1.7 eV on Mn)", "starting_structure": "a calculated one from the Alexandria database"}, "values": {"neel_temperature_K": null, "mean_field_temperature_K": null, "curie_weiss_temperature_K": -18, "model_keeps_the_order": false, "magnon_bandwidth_meV": null, "mean_spins_with_what_they_induce_μB": {"Mn": 5.0}, "chief_couplings": [{"pair": "Mn–Mn", "distance_Å": 3.82, "neighbours": 2, "spins": "opposed", "J_meV": -2.19}, {"pair": "Mn–Mn", "distance_Å": 4.92, "neighbours": 2, "spins": "parallel", "J_meV": -0.03}, {"pair": "Mn–Mn", "distance_Å": 4.92, "neighbours": 2, "spins": "parallel", "J_meV": 0.03}, {"pair": "Mn–Mn", "distance_Å": 6.02, "neighbours": 4, "spins": "opposed", "J_meV": -0.01}, {"pair": "Mn–Mn", "distance_Å": 6.92, "neighbours": 2, "spins": "parallel", "J_meV": -0.07}, {"pair": "Mn–Mn", "distance_Å": 7.58, "neighbours": 2, "spins": "opposed", "J_meV": -0.03}]}, "ground_state": {"method": "r²SCAN+U", "program": "dft", "energy_above_hull_meV_per_atom": 60, "magnetic_order": "antiferromagnetic"}, "notes_on_the_results": {"notes": ["They are fitted to E = −Σ J e·e over pairs of unit vectors, so a positive J favours parallel spins. There are 7 couplings, out to 7.6 Å, which take in those of longer bonds. Of the couplings, 1 is too small to tell from none, and taken as none. The fit has no separate term for 2 bonds within that reach, the shortest at 6.42 Å, so their couplings are either missing or taken in by others. The fit misses the energies by 0.01 meV per spin, where those energies span 4.5 meV per spin.", "All of one atom's couplings add up to: Mn +4.34 meV. In such a sum each counts as positive where it favours this order. In the model, parallel spins lie 4.5 meV per spin above this order, with the structure held.", "Cooled in UppASD, the model ends in a spiral or canted state, 0.06 meV per spin below this order. That gain is 2.6% of the cooled state's energy. In that state the Mn–Mn pairs at 6.92 Å that are parallel in this order have a mean cosine of −0.99, and the Mn–Mn pairs at 7.58 Å that are opposed in this order have a mean cosine of +0.99.", "In a classical Monte Carlo (UppASD) the cooled state orders at 2.2 K, against 17 K in mean field. Since that state isn't the collinear order that was calculated, neither of its temperatures is given as a value. In one direction its order has next to no stiffness, since its layers or chains are hardly coupled or since couplings cancel, and a lone layer or chain of such spins never quite orders. So the Monte Carlo's figure is only an estimate: the temperature at which the order spreads across the finite sample that was simulated, or across one of its layers. Whether and where the real crystal orders would depend on its anisotropy and on quantum fluctuations, which are left out."]}, "run_times": {"this_property": ["r²SCAN+U single point, 15 runs (spin-polarised): from 8 s (14 atoms, 75 k-points) to 18 s (28 atoms, 36 k-points) on 16 vCPUs (AMD EPYC), summing to 3.1 min.", "r²SCAN+U single point (14 atoms, 75 k-points, spin-polarised): 15 s on 4 vCPUs (AMD EPYC).", "UppASD, classical Heisenberg Monte Carlo temperature scan with the model's ground state (2 spins and 14 couplings per cell, supercells of some thousands of spins): 35 s on 16 vCPUs (AMD EPYC).", "Together these used 60 vCPU-minutes."]}}